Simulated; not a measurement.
{"formula": "Na2LiScF6", "space_group": "P2_1/c", "property": "Bader charges", "method": {"name": "r²SCAN, with Bader's analysis of the density", "program": "our DFT code", "known_error": "In our tests on over 100 crystals, our DFT code's and VASP's mean charges of an element differed by 0.01 e in the median, and by about 0.3 e at most, in perchlorates, where our DFT code's match a calculation with all the electrons."}, "notes": ["A Bader charge is not an oxidation state: in a salt it's usually smaller, and in an alloy it also counts how the atoms share the space.", "Our own script averages the atoms' charges, and gives any maximum of the density on a bond between two like atoms of a non-metal or metalloid to those atoms.", "The remaining notes are on the crystal's structure and ground state.", "The gap of a halide in r²SCAN is typically 25 to 35% too narrow, by our tests."], "values": {"mean_charges_e": {"Na": 0.91, "Li": 0.92, "Sc": 2.22, "F": -0.83}, "mean_basin_volumes_Å3": {"Na": 8.1, "Li": 3.0, "Sc": 8.0, "F": 14.9}}, "structure": {"cell": {"a": 5.37, "b": 5.576, "c": 9.366, "beta": 123.9}, "sites": [["Na", "4e", 0.2262, 0.0591, 0.7468], ["Li", "2a", 0, 0, 0], ["Sc", "2d", 0.5, 0, 0.5], ["F", "4e", 0.145, 0.1998, 0.4457], ["F", "4e", 0.2441, 0.7046, 0.4398], ["F", "4e", 0.3635, 0.0411, 0.253]], "relaxed_in": "r²SCAN", "starting_structure": "a calculated one from the Alexandria database"}, "ground_state": {"method": "r²SCAN", "program": "our DFT code", "energy_above_hull_meV_per_atom": 12, "magnetic_order": "none"}, "run_times": {"this_property": ["Our DFT code, r²SCAN single point with Bader charges (20 atoms, 168 k-points): 11 s on 16 vCPUs (Intel Xeon)."]}}